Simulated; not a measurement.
{"formula": "CsPrCdTe3", "space_group": "Cmcm", "property": "large polarons", "method": {"name": "r²SCAN+rVV10, by Fröhlich's model and Feynman's solution of it, from the band masses, the Born charges and the vibrations at Γ, with the response to a field in r²SCAN", "program": "our DFT code", "known_error": "In our tests on six simple semiconductors and halides, the electrons' coupling lay within 20% of the value that follows from measurements in five (listed by Devreese, arXiv:cond-mat/0004497) and was half of it in CuCl (whose measured phonon we took from memory), and holes, edges of d or f bands and compounds of Pb, Bi or Po weren't tested; none of those tests used our PAW files with 4f in the core."}, "notes": ["Spin–orbit coupling is left out. Where an edge is made of the levels of Te, other than s levels, it can change that carrier's mass severalfold, and the other values change with the mass.", "With 4f held in the core, the band edges are those of the other electrons, and the real crystal may have a 4f level between them.", "Masses are in electron masses, at the polar phonons' energy from each band edge, and α is the Fröhlich coupling. The model leaves out short-range forces, which can trap a carrier whatever its α.", "Here k is in the reciprocal vectors of the cell that is given.", "The remaining notes are on the crystal's structure and ground state.", "Pr is calculated as trivalent, with its 4f electrons held in the core, so their moment and levels are left out. Its PAW file is pslibrary's, regenerated with an added f projector that was set by agreement with VASP.", "The gap in r²SCAN+rVV10 is typically 20 to 30% too narrow, by our tests.", "With spin–orbit coupling a gap in r²SCAN+rVV10 is usually too narrow, so it needn't be nearer the real one than the gap without.", "The ground state's values with spin–orbit coupling are our DFT code's without it, plus the changes that VASP finds in r²SCAN, since our DFT code can't add it with our PAW files that hold 4f electrons in the core."], "caution": "The crystal's structure or ground state is in some doubt; see the notes after the results.", "structure": {"cell": {"a": 4.607, "b": 16.694, "c": 12.082}, "sites": [["Cs", "4c", 0, 0.2529, 0.25], ["Pr", "4a", 0, 0, 0], ["Cd", "4c", 0, 0.5398, 0.25], ["Te", "4c", 0, 0.9348, 0.25], ["Te", "8f", 0, 0.3713, 0.553]], "relaxed_in": "r²SCAN+rVV10", "starting_structure": "a measured one from the Crystallography Open Database"}, "values": {"electron_frohlich_coupling": 1.82, "electron_polaron_binding_meV": 31, "electron_polaron_mass_m_e": 0.82, "hole_frohlich_coupling": 1.72, "hole_polaron_binding_meV": 29, "hole_polaron_mass_m_e": 0.67, "mean_longitudinal_polar_phonon_meV": 17}, "ground_state": {"method": "r²SCAN+rVV10", "program": "our DFT code", "energy_above_hull_meV_per_atom": 0, "magnetic_order_without_4f_moments": "none"}, "notes_on_the_results": {"notes": ["ε∞ is 6.14 and ε₀ is 12.0, and 1/ε∞ − 1/ε₀, as a mean over directions, is 0.0782. The longitudinal polar modes that screen most lie between 9 and 21 meV.", "Electrons, at the zone-boundary point k = (0, 1, 0): the conductivity mass is 0.53, and α uses ⟨√m⟩² = 0.64. Summed over the polar modes, α is 1.82, and with a mean phonon of 16 meV the length √(ħ/2mω) is 19.0 Å. The polaron is bound by 30.6 meV, and its mass is 0.82. With the band's anisotropy, the coupling is taken to add to the polaron's mass as α = 2.25 would in a round band. By direction and band, the masses run from about 0.25 to 1.3 or more, so one mass stands for them only roughly.", "Holes, at Γ: the conductivity mass is 0.41, and α uses ⟨√m⟩² = 0.58. Summed over the polar modes, α is 1.72, and with a mean phonon of 16 meV the length √(ħ/2mω) is 20.0 Å. The polaron is bound by 28.9 meV, and its mass is 0.67. With the band's anisotropy, the coupling is taken to add to the polaron's mass as α = 2.45 would in a round band. By direction and band, the masses run from about 0.17 to 1.5 or more, so one mass stands for them only roughly.", "The remaining notes are on the crystal's structure and ground state.", "The ground state's band edges weren't searched for again with spin–orbit coupling, so its gap with that may be too wide."]}, "run_times": {"this_property": ["Our DFT code, r²SCAN+rVV10 finite-difference Γ-point phonons with their ground state (12 atoms, 48 k-points): 7.0 min on 16 vCPUs (AMD EPYC).", "Our DFT code, r²SCAN DFPT permittivity and Born charges with their ground state (12 atoms, 48 k-points, 256-point k-mesh for the field's response in a reduced basis): 5.7 min on 16 vCPUs (AMD EPYC).", "Our DFT code, r²SCAN+rVV10 single point with band energies, 2 runs (12 atoms, 24 k-points, bands at 56 k-points): 12 to 13 s each on 16 vCPUs.", "Together these used 3.5 vCPU-hours."]}}